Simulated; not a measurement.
{"formula": "C11H14OS", "space_group": "P-1", "property": "band gap", "method": {"name": "HSE06, without phonons or spin–orbit coupling, but for the values that name the coupling", "program": "dft", "known_error": "In our tests on crystals of molecules or rare-gas atoms, HSE06's gap was 2 to 4.6 eV narrower than our G₀W₀'s and 3.8 narrower than one measured band gap, though 0.3 above one edge of absorption."}, "notes": ["Coordinates of k are in the reciprocal axes of the conventional cell."], "structure": {"cell": {"a": 6.934, "b": 7.101, "c": 11.488, "alpha": 87.89, "beta": 80.37, "gamma": 61.31}, "sites": [["C", "2i", -0.0033, 0.271, 0.4235], ["C", "2i", 0.0932, 0.2055, 0.1997], ["C", "2i", 0.1087, 0.1116, 0.3198], ["C", "2i", 0.2079, 0.0331, 0.1006], ["C", "2i", 0.2254, 0.2147, 0.701], ["C", "2i", 0.3177, 0.9394, 0.8572], ["C", "2i", 0.3245, 0.987, 0.7367], ["C", "2i", 0.4155, 0.7253, 0.8887], ["C", "2i", 0.4255, 0.8174, 0.6517], ["C", "2i", 0.4777, 0.3958, 0.317], ["C", "2i", 0.4822, 0.4408, 0.1981], ["H", "2i", 0.0183, 0.8078, 0.495], ["H", "2i", 0.0838, 0.6919, 0.8053], ["H", "2i", 0.044, 0.3007, 0.7299], ["H", "2i", 0.0971, 0.35, 0.4295], ["H", "2i", 0.1674, 0.6039, 0.5906], ["H", "2i", 0.1299, 0.9305, 0.1059], ["H", "2i", 0.1659, 0.3136, 0.1948], ["H", "2i", 0.2594, 0.2207, 0.6053], ["H", "2i", 0.2948, 0.3017, 0.7405], ["H", "2i", 0.3845, 0.9346, 0.1056], ["H", "2i", 0.4125, 0.6869, 0.9807], ["H", "2i", 0.3995, 0.527, 0.3836], ["H", "2i", 0.4061, 0.6069, 0.174], ["H", "2i", 0.4257, 0.8551, 0.5591], ["O", "2i", 0.2094, 0.9186, 0.3315], ["S", "2i", 0.1815, 0.1606, 0.9606]], "relaxed_in": "r²SCAN+rVV10", "starting_structure": "a measured one from the Crystallography Open Database"}, "values": {"band_gap_eV": 4.14, "gap_type": "indirect", "valence_top_at": "zone-boundary point k = (0, 0, 0.5)", "conduction_bottom_at": "zone-boundary point k = (0, 0.5, −0.5)", "least_direct_gap_eV": 4.24, "least_direct_gap_at": "zone-boundary point k = (0, 0.5, 0)", "band_gap_with_spin_orbit_eV": 4.14}, "ground_state": {"method": "r²SCAN+rVV10", "program": "dft", "energy_above_hull_meV_per_atom": 120, "band_gap_eV": 3.32, "magnetic_order": "none"}, "notes_on_the_results": {"notes": ["Spin–orbit coupling doesn't change the gap in r²SCAN on this structure, and so is taken not to change HSE06's.", "The remaining notes are on the crystal's structure and ground state.", "Its volume ends 9% smaller than in the measured structure from which it began. The calculation leaves out thermal and zero-point expansion."]}, "run_times": {"this_property": ["HSE06 single point with band energies (54 atoms, 18 k-points, bands at 6 k-points): 28 s on 16 vCPUs (AMD EPYC).", "r²SCAN single point, 2 runs (54 atoms): 7 s (24 k-points) and 18 s (108 k-points) on 16 vCPUs (AMD EPYC).", "r²SCAN single point with band energies, 2 runs (54 atoms, 24 k-points): 10 s (bands at 45 k-points) and 20 s (bands at 88 k-points) on 16 vCPUs (AMD EPYC).", "r²SCAN+SOC single point with band energies (54 atoms, 24 k-points, with a search for the band edges over many further k-points): 20 s on 16 vCPUs (AMD EPYC).", "Together these used 27 vCPU-minutes.", "Of these, the runs added for a study of the band edges with spin–orbit coupling (methods run: r²SCAN, r²SCAN+SOC) used 20 vCPU-minutes.", "A calculation may also rest on runs that weren't added for it."]}}